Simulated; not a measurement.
{"formula": "C8H10N6O5", "space_group": "P2_1", "property": "refractive index and optical absorption", "method": {"name": "r²SCAN+rVV10 by independent particles, moved to HSE06's gap, without excitons, local fields, phonons or spin–orbit coupling", "program": "dft", "known_error": "In our tests on three crystals of molecules or rare-gas atoms the refractive index was 6 to 9% too high, partly because their relaxed cells are denser than the measured ones."}, "notes": ["Local fields, which are strong in a molecule or a molecular ion, would lower the index most along its bonds, and can halve the birefringence, though they hardly changed a carbonate's.", "The onsets rest on HSE06's gap, which is too narrow in such crystals, and leave out excitons, which lower a real edge and so take back much of that error, or reverse it. In our two tests, that gap lay 0.3 and 0.4 eV above the measured edge of absorption.", "Coordinates of k are in the reciprocal axes of the conventional cell.", "The remaining notes are on the crystal's structure and ground state.", "In a crystal of molecules, the gap in r²SCAN+rVV10 was typically 35 to 45% narrower than by G₀W₀ in our tests."], "structure": {"cell": {"a": 6.612, "b": 12.936, "c": 7.07, "beta": 113.77}, "sites": [["C", "2a", 0.007, 0, 0.4493], ["C", "2a", 0.0363, 0.0832, 0.5773], ["C", "2a", 0.1785, 0.8368, 0.9262], ["C", "2a", 0.3551, 0.0049, 0.625], ["C", "2a", 0.3631, 0.1789, 0.0352], ["C", "2a", 0.3732, 0.1555, 0.8479], ["C", "2a", 0.3654, 0.7643, 0.9729], ["C", "2a", 0.4061, 0.4823, 0.2839], ["H", "2a", 0.0745, 0.6409, 0.4069], ["H", "2a", 0.0765, 0.8159, 0.009], ["H", "2a", 0.0771, 0.8374, 0.7607], ["H", "2a", 0.2402, 0.824, 0.4135], ["H", "2a", 0.24, 0.9151, -0.0252], ["H", "2a", 0.3125, 0.5429, 0.3198], ["H", "2a", 0.3435, 0.4753, 0.1161], ["H", "2a", 0.3782, 0.7448, 0.5772], ["H", "2a", 0.3789, 0.4093, 0.3466], ["H", "2a", 0.4024, 0.721, 0.2772], ["O", "2a", 0.0638, 0.0837, 0.0105], ["O", "2a", 0.1909, 0.3829, 0.7937], ["O", "2a", 0.2469, 0.1683, 0.295], ["O", "2a", 0.2919, 0.7516, 0.4268], ["O", "2a", 0.3668, 0.5088, 0.7216], ["N", "2a", 0.1957, 0.4617, 0.6978], ["N", "2a", 0.2015, 0.9528, 0.4787], ["N", "2a", 0.2161, 0.1411, 0.1188], ["N", "2a", 0.2592, 0.0858, 0.6904], ["N", "2a", 0.4539, 0.7107, 0.1538], ["N", "2a", 0.4734, 0.7456, 0.8553]], "relaxed_in": "r²SCAN+rVV10", "starting_structure": "a measured one from the Crystallography Open Database"}, "values": {"refractive_index_at_long_wavelengths": 1.78, "electronic_permittivity": 3.18, "refractive_index_at_589_nm": 1.86, "refractive_index_at_589_nm_by_polarisation": {"along b": 1.76, "at 13° from a": 1.9, "at 37° from c": 1.93}, "birefringence_at_long_wavelengths": 0.125, "birefringence_at_589_nm": 0.166, "abbe_number": 11, "onset_of_direct_absorption_at_1_per_μm_eV": 3.43, "onset_above_band_gap_eV": 0.0, "onset_of_direct_absorption_at_10_per_μm_eV": 3.48, "direct_absorption_at_589_nm_per_μm": 0, "efficiency_of_an_ideal_solar_cell_0.5_μm_thick_by_direct_absorption_percent": 1.6}, "ground_state": {"method": "r²SCAN+rVV10", "program": "dft", "energy_above_hull_meV_per_atom": 392, "magnetic_order": "none"}, "notes_on_the_results": {"notes": ["Every transition is moved up by 0.83 eV, which makes the least direct gap 3.43 eV, as in HSE06. That is also its band gap.", "The transition across r²SCAN+rVV10's least direct gap, at the zone-boundary point k = (0, 0, 0.5), is forbidden or nearly so: its Kane energy 2|p|²/m is under 0.01 eV. The first transition at that point whose mean Kane energy is 1 eV or more lies 1.94 eV higher. But absorption is strong just above that gap, so the transition across the least direct gap doesn't describe the edge.", "The polarisations' onsets lie close together: their spread, from where one reaches 1 per μm to where all do, is 0.06 eV.", "Up to 10 eV, the mean ε₂, smoothed by 0.1 eV, has peaks of 3.4 at 3.6 eV, 3.4 at 5.4 eV and 1.7 at 8.2 eV.", "The remaining notes are on the crystal's structure and ground state.", "Its volume ends 6% smaller than in the measured structure from which it began. The calculation leaves out thermal and zero-point expansion."]}, "run_times": {"this_property": ["HSE06 single point with band energies (58 atoms, 18 k-points, bands at 6 k-points): 37 s on 32 vCPUs (AMD EPYC).", "r²SCAN+rVV10 single point with independent-particle optics (58 atoms, 40 k-points, 239 bands, k·p interpolation between the k-points): 55 s on 16 vCPUs (AMD EPYC).", "r²SCAN+rVV10 single point with independent-particle optics (58 atoms, 40 k-points, 1 k-point for the optics, 81 empty bands): 43 s on 16 vCPUs (AMD EPYC).", "Together these used 46 vCPU-minutes."]}}